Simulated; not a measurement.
{"series": "A radical breaks one of a surface atom's bonds (the etchant: Br; the atom's end groups: I; the atom's bonds to the solid: 3; the atom that the radical attacks: the reacting one; the kind of bond: one to the solid)", "what_changes": "the surface and its site", "about": "These values are gathered from the members' own records, and the series may have further members that aren't given here. A pair of members is compared in the methods that have both. The methods disagree on it if two put it in opposite orders, each by more than any stated margin, and it's otherwise too close to tell if one is within that margin. Signs are counted likewise. A percentage is null where the mean size is within the margin. Agreement between methods doesn't show that they're right.", "quantities": [{"quantity": "the adsorption energy, in eV", "methods_and_checks": [{"for": ["Ge(100)-(2×1), with one I on each dimer atom; site 1; (*Ge)₂(*GeI)GeI; bond to *GeI (a dimer bond)"], "about": "Plane-wave PAW DFT on slabs in the DFT code, with no zero-point terms. A learned potential proposed the structures, r²SCAN+rVV10 converged them, and any other method is a single point on those. For five abstractions of H from silanes and germane by H or Br atoms in the gas, whose measured activation energies are 0.03 to 0.22 eV, r²SCAN+rVV10 and HSE06-D3(BJ) gave no barrier, and CCSD(T) on r²SCAN+rVV10's paths was 67% too low, so all missed our mark. The highest step of one atom's removal didn't predict the measured activation energies of eight whole etches of Si and SiO₂, and missed our mark. Three of those, all by halogens or their atoms, had a stage for which no path to a stable product was found, and the other five were off by 0.8 eV on average (about 80%). RPBE has no dispersion term, so can put a state that dispersion binds, as it does a large adsorbed molecule, far too high. The methods' agreement is therefore also counted without it."}, {"for": ["Si(100)-(2×1), with one I on each dimer atom; site 1; (*Si)₂(*SiI)SiI; bond to *SiI (a dimer bond)"], "about": "Plane-wave PAW DFT on slabs in the DFT code, with no zero-point terms. A learned potential proposed the structures, r²SCAN+rVV10 converged them, and any other method is a single point on those. For five abstractions of H from silanes and germane by H or Br atoms in the gas, whose measured activation energies are 0.03 to 0.22 eV, r²SCAN+rVV10 and HSE06-D3(BJ) gave no barrier, and CCSD(T) on r²SCAN+rVV10's paths was 67% too low, so all missed our mark. The highest step of one atom's removal didn't predict the measured activation energies of eight whole etches of Si and SiO₂, and missed our mark. Three of those, all by halogens or their atoms, had a stage for which no path to a stable product was found, and the other five were off by 0.8 eV on average (about 80%). RPBE has no dispersion term, so can put a state that dispersion binds, as it does a large adsorbed molecule, far too high. The methods' agreement is therefore also counted without it. A value “on a cluster” is a hybrid's on the slab, corrected to the named method on a cluster that is cut from it, and so isn't independent of that hybrid's."}], "members": [{"member": "Ge(100)-(2×1), with one I on each dimer atom; site 1; (*Ge)₂(*GeI)GeI; bond to *GeI (a dimer bond)", "note": "Its own record lists a doubt. One of its states has partly filled levels, and so no true spin state. In its product one of the surface's halogens bridges two atoms. Here the adsorbed radical has already lost most of its spin, and so is chemically bound.", "r²SCAN+rVV10": -0.65, "HSE06-D3(BJ)": -0.56, "rev-vdW-DF2": -0.92, "RPBE": -0.1}, {"member": "Si(100)-(2×1), with one I on each dimer atom; site 1; (*Si)₂(*SiI)SiI; bond to *SiI (a dimer bond)", "note": "Its own record lists a doubt. Its layer is crowded, and the value includes that strain or its relief. In its product one of the surface's halogens bridges two atoms.", "r²SCAN+rVV10": -0.75, "HSE06-D3(BJ)": -0.67, "rev-vdW-DF2": -0.85, "RPBE": -0.52, "ωB97M-V on a cluster": -0.4}], "agreement": {"margin": 0.03, "all methods but RPBE and ωB97M-V on a cluster": {"on_each_member's_sign": {"agree": 2, "disagree": 0}, "on_each_pair's_order": {"agree": 0, "disagree": 1}}, "all methods": {"on_each_member's_sign": {"agree": 2, "disagree": 0}, "on_each_pair's_order": {"agree": 0, "disagree": 1}}, "HSE06-D3(BJ) against r²SCAN+rVV10": {"on_each_member's_sign": {"agree": 2, "disagree": 0}, "on_each_pair's_order": {"agree": 1, "disagree": 0}, "mean_difference": 0.085, "mean_absolute_difference_as_percent_of_the_mean_size": 12.1, "mean_absolute_difference_in_changes_between_members_as_percent_of_their_mean_size": 10.0}, "rev-vdW-DF2 against r²SCAN+rVV10": {"on_each_member's_sign": {"agree": 2, "disagree": 0}, "on_each_pair's_order": {"agree": 0, "disagree": 1}, "mean_difference": -0.185, "mean_absolute_difference_as_percent_of_the_mean_size": 26.4, "mean_absolute_difference_in_changes_between_members_as_percent_of_their_mean_size": 170.0}, "RPBE against r²SCAN+rVV10": {"on_each_member's_sign": {"agree": 2, "disagree": 0}, "on_each_pair's_order": {"agree": 1, "disagree": 0}, "mean_difference": 0.39, "mean_absolute_difference_as_percent_of_the_mean_size": 55.7, "mean_absolute_difference_in_changes_between_members_as_percent_of_their_mean_size": 320.0}}}, {"quantity": "the reaction energy, in eV", "methods_and_checks": [{"for": ["Ge(100)-(2×1), with one I on each dimer atom; site 1; (*Ge)₂(*GeI)GeI; bond to *GeI (a dimer bond)"], "about": "Plane-wave PAW DFT on slabs in the DFT code, with no zero-point terms. A learned potential proposed the structures, r²SCAN+rVV10 converged them, and any other method is a single point on those. For five abstractions of H from silanes and germane by H or Br atoms in the gas, whose measured activation energies are 0.03 to 0.22 eV, r²SCAN+rVV10 and HSE06-D3(BJ) gave no barrier, and CCSD(T) on r²SCAN+rVV10's paths was 67% too low, so all missed our mark. The highest step of one atom's removal didn't predict the measured activation energies of eight whole etches of Si and SiO₂, and missed our mark. Three of those, all by halogens or their atoms, had a stage for which no path to a stable product was found, and the other five were off by 0.8 eV on average (about 80%). RPBE has no dispersion term, so can put a state that dispersion binds, as it does a large adsorbed molecule, far too high. The methods' agreement is therefore also counted without it."}, {"for": ["Si(100)-(2×1), with one I on each dimer atom; site 1; (*Si)₂(*SiI)SiI; bond to *SiI (a dimer bond)"], "about": "Plane-wave PAW DFT on slabs in the DFT code, with no zero-point terms. A learned potential proposed the structures, r²SCAN+rVV10 converged them, and any other method is a single point on those. For five abstractions of H from silanes and germane by H or Br atoms in the gas, whose measured activation energies are 0.03 to 0.22 eV, r²SCAN+rVV10 and HSE06-D3(BJ) gave no barrier, and CCSD(T) on r²SCAN+rVV10's paths was 67% too low, so all missed our mark. The highest step of one atom's removal didn't predict the measured activation energies of eight whole etches of Si and SiO₂, and missed our mark. Three of those, all by halogens or their atoms, had a stage for which no path to a stable product was found, and the other five were off by 0.8 eV on average (about 80%). RPBE has no dispersion term, so can put a state that dispersion binds, as it does a large adsorbed molecule, far too high. The methods' agreement is therefore also counted without it. A value “on a cluster” is a hybrid's on the slab, corrected to the named method on a cluster that is cut from it, and so isn't independent of that hybrid's."}], "members": [{"member": "Ge(100)-(2×1), with one I on each dimer atom; site 1; (*Ge)₂(*GeI)GeI; bond to *GeI (a dimer bond)", "note": "Its own record lists a doubt. One of its states has partly filled levels, and so no true spin state. It's to the lowest product found. The path's own is -0.52 eV in r²SCAN+rVV10. The lowest product also has Ge52–I73, Ge52–I79 and I73–I76 formed, which its energy includes. In the lowest product I73 bridges Ge49 and Ge52, which the equation doesn't show.", "r²SCAN+rVV10": -0.89, "HSE06-D3(BJ)": -0.85, "rev-vdW-DF2": -1.17, "RPBE": -0.44}, {"member": "Si(100)-(2×1), with one I on each dimer atom; site 1; (*Si)₂(*SiI)SiI; bond to *SiI (a dimer bond)", "note": "Its own record lists a doubt. Its layer is crowded, and the value includes that strain or its relief. It's to the lowest product found. The path's own is +0.23 eV in r²SCAN+rVV10. The lowest product also has Si52–I73 formed, which its energy includes. In the lowest product I73 bridges Si49 and Si52, which the equation doesn't show.", "r²SCAN+rVV10": 0.05, "HSE06-D3(BJ)": 0.0, "rev-vdW-DF2": -0.13, "RPBE": 0.9}], "agreement": {"margin": 0.03, "all methods but RPBE": {"on_each_member's_sign": {"agree": 1, "disagree": 1}, "on_each_pair's_order": {"agree": 1, "disagree": 0}}, "all methods": {"on_each_member's_sign": {"agree": 1, "disagree": 1}, "on_each_pair's_order": {"agree": 1, "disagree": 0}}, "HSE06-D3(BJ) against r²SCAN+rVV10": {"on_each_member's_sign": {"agree": 1, "disagree": 0, "too_close_to_tell": 1}, "on_each_pair's_order": {"agree": 1, "disagree": 0}, "mean_difference": -0.005, "mean_absolute_difference_as_percent_of_the_mean_size": 9.6, "mean_absolute_difference_in_changes_between_members_as_percent_of_their_mean_size": 9.6}, "rev-vdW-DF2 against r²SCAN+rVV10": {"on_each_member's_sign": {"agree": 1, "disagree": 1}, "on_each_pair's_order": {"agree": 1, "disagree": 0}, "mean_difference": -0.23, "mean_absolute_difference_as_percent_of_the_mean_size": 48.9, "mean_absolute_difference_in_changes_between_members_as_percent_of_their_mean_size": 10.6}, "RPBE against r²SCAN+rVV10": {"on_each_member's_sign": {"agree": 2, "disagree": 0}, "on_each_pair's_order": {"agree": 1, "disagree": 0}, "mean_difference": 0.65, "mean_absolute_difference_as_percent_of_the_mean_size": 138.3, "mean_absolute_difference_in_changes_between_members_as_percent_of_their_mean_size": 42.6}}}]}